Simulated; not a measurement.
{"formula": "TlIO2F2", "space_group": "Pca2_1", "property": "electric field gradients and quadrupole couplings", "method": {"name": "r²SCAN", "program": "dft", "known_error": "In our tests on 74 crystals, 83 quadrupole couplings of various elements lay typically 10% from the measured ones, and within 25% four times in five, though small ones can be far off."}, "notes": ["The gradients are for atoms at rest. Vzz is the tensor's principal value of largest size. A coupling is the size of eQVzz/h, for the isotope's tabulated quadrupole moment Q (Stone, IAEA, INDC(NDS)-0833, 2021). A site's number counts its element's sites in the structure's order.", "Spin–orbit coupling is left out, which can move the gradients at and beside Tl and I. In our tests it moved some heavy elements' by next to nothing, and Bi's in Bi₂Se₃ by over half.", "We haven't compared a gradient at Tl with measurement, so the known error doesn't cover it.", "The remaining notes are on the crystal's structure and ground state.", "The gap of a halide in r²SCAN is typically 25 to 35% too narrow, by our tests.", "With spin–orbit coupling a gap in r²SCAN is usually too narrow, so it needn't be nearer the real one than the gap without."], "caution": "Some of these results are doubtful; see the notes after them.", "values": {"sites": {"Tl": {"Vzz_1e21_V_per_m2": -4.87, "asymmetry": 0.77}, "I": {"Vzz_1e21_V_per_m2": -67.8, "asymmetry": 0.87, "Vzz_axis": "at 50° to its shortest bond (to O)", "isotope": "127I", "quadrupole_coupling_size_MHz": 1128, "highest_NQR_line_MHz": 305}, "O1": {"Vzz_1e21_V_per_m2": 14.8, "asymmetry": 0.14, "isotope": "17O", "quadrupole_coupling_size_MHz": 9.14, "highest_NQR_line_MHz": 2.73}, "O2": {"Vzz_1e21_V_per_m2": 14.6, "asymmetry": 0.08, "isotope": "17O", "quadrupole_coupling_size_MHz": 9.01, "highest_NQR_line_MHz": 2.7}, "F1": {"Vzz_1e21_V_per_m2": 12.2, "asymmetry": 0.09}, "F2": {"Vzz_1e21_V_per_m2": 14.0, "asymmetry": 0.1}}}, "structure": {"cell": {"a": 8.492, "b": 6.184, "c": 8.588}, "sites": [["Tl", "4a", 0.2097, 0.0306, 0], ["I", "4a", 0.0014, 0.4444, 0.2787], ["O", "4a", 0.0429, 0.6319, 0.9745], ["O", "4a", 0.1999, 0.3509, 0.2599], ["F", "4a", 0.0748, 0.8525, 0.7046], ["F", "4a", 0.0741, 0.7375, 0.3492]], "relaxed_in": "r²SCAN", "starting_structure": "a guess, made by putting other elements into another crystal's structure, and relaxing or resizing it with learned potentials"}, "ground_state": {"method": "r²SCAN", "program": "dft", "energy_above_hull_meV_per_atom": 0, "magnetic_order": "none"}, "notes_on_the_results": {"notes": ["By Löwdin's projections, I's p orbital along the axis of Vzz holds 1.12 electrons, and the two across it 0.80 each on average. These counts move charge from anions to cations, so they compare only between sites with like neighbours, and to about 0.03 electron. In our tests such counts followed large changes of a gradient, but not always those of about 10%.", "Where the asymmetry is near 1, Vzz's sign and axis say little."]}, "run_times": {"this_property": ["r²SCAN single point with electric field gradients (24 atoms, 90 k-points): 24 s on 16 vCPUs (Intel Xeon).", "r²SCAN single point (24 atoms, 90 k-points): 45 s on 16 vCPUs (Intel Xeon).", "Together these used 18 vCPU-minutes."]}}